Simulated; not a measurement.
{"formula": "YSc2Te4", "space_group": "Cmcm", "property": "Bader charges", "method": {"name": "r²SCAN+rVV10, with Bader's analysis of the density", "program": "our DFT code", "known_error": "In our tests on over 100 crystals, our DFT code's and VASP's mean charges of an element differed by 0.01 e in the median, and by about 0.3 e at most, in perchlorates, where our DFT code's match a calculation with all the electrons."}, "notes": ["Sites are numbered by element in the order of the structure's list, and are given only where an element's atoms differ by 0.05 e or more.", "A Bader charge is not an oxidation state: in a salt it's usually smaller, and in an alloy it also counts how the atoms share the space.", "Our own script averages the atoms' charges, and gives any maximum of the density on a bond between two like atoms of a non-metal or metalloid to those atoms.", "Electrons between the atoms, as in an electride, count as an atom's unless the density has a maximum there.", "The values leave out spin–orbit coupling."], "caution": "The crystal's structure or ground state is in some doubt; see the notes after the results.", "structure": {"cell": {"a": 4.125, "b": 13.645, "c": 14.361}, "sites": [["Y", "4c", 0, 0.1254, 0.25], ["Sc", "8f", 0, 0.3712, 0.066], ["Te", "4a", 0, 0, 0], ["Te", "4c", 0, 0.4586, 0.25], ["Te", "8f", 0, 0.2741, 0.6177]], "relaxed_in": "r²SCAN+rVV10", "starting_structure": "a calculated one from the Alexandria database"}, "values": {"mean_charges_e": {"Y": 1.84, "Sc": 1.62, "Te": -1.27}, "charges_of_unlike_sites_e": {"Te1": -1.28, "Te2": -1.23, "Te3": -1.29}, "mean_basin_volumes_Å3": {"Y": 17.1, "Sc": 12.1, "Te": 40.2}}, "ground_state": {"method": "r²SCAN+rVV10", "program": "our DFT code", "energy_above_hull_meV_per_atom": 57, "magnetic_order": "ferromagnetic", "kind_of_order_is_decided_in_this_method": false}, "notes_on_the_results": {"notes": ["The remaining notes are on the crystal's structure and ground state.", "Another structure of this formula, one from Alexandria in space group C2/m, lies 30 meV per atom below the crystal.", "The magnetic order is undecided, since the lowest states are too close to rank with confidence. DFT often gives a metal weak moments that the real one lacks, so this one's may not be real."]}, "run_times": {"this_property": ["Our DFT code, r²SCAN+rVV10 single point with Bader charges (14 atoms, 240 k-points, spin-polarised): 91 s on 16 vCPUs (Intel Xeon)."]}}